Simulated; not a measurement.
{"formula": "C16H14CoN4O2S2", "space_group": "P-1", "property": "electric field gradients and quadrupole couplings", "method": {"name": "r²SCAN+rVV10", "program": "dft", "known_error": "In our tests on 74 crystals, none a known magnet or with a U, 83 quadrupole couplings lay typically 10% from the measured ones, but small ones can be far off, and in four salts with nearly degenerate d orbitals Fe's Mössbauer splittings were mostly 1.6 to 3 times too large."}, "notes": ["The gradients are for atoms at rest. Vzz is the tensor's principal value of largest size. A coupling is the size of eQVzz/h, for the isotope's tabulated quadrupole moment Q (Stone, IAEA, INDC(NDS)-0833, 2021). A site's number counts its element's sites in the structure's order.", "The gradients are those of the magnetic state, whose order, uneven filling of the orbitals or slight distortion can give a site a gradient or an asymmetry that the structure's symmetry forbids. Where it makes a site's atoms differ, the largest is given. An NQR line leaves out the hyperfine field of that order, which would split it.", "Our tests had no ²H, and no ¹⁴N in a molecule. Where water or a CH₃, NH₃ or NH₄ group turns, a measured coupling is an average, and can be far smaller.", "The remaining notes are on the crystal's structure and ground state.", "Without a U, the gap in r²SCAN+rVV10 of a compound with moments on an open d shell can be several times too narrow.", "r²SCAN+rVV10 can choose the wrong magnetic order, or give one to a crystal that really has none."], "caution": "Some of these results are doubtful; see the notes after them.", "structure": {"cell": {"a": 5.568, "b": 8.272, "c": 10.01, "alpha": 79.19, "beta": 85.57, "gamma": 67.53}, "sites": [["Co", "1a", 0, 0, 0], ["C", "2i", 0.0102, 0.5113, 0.7586], ["C", "2i", 0.057, 0.3574, 0.8539], ["C", "2i", 0.1039, 0.1594, 0.4536], ["C", "2i", 0.1845, 0.4402, 0.3373], ["C", "2i", 0.2495, 0.2792, 0.4471], ["C", "2i", 0.2639, 0.7011, 0.2338], ["C", "2i", 0.3241, 0.5494, 0.3308], ["C", "2i", 0.5833, 0.9001, 0.8724], ["O", "2i", 0.4183, 0.2507, 0.5289], ["N", "2i", 0.0753, 0.7492, 0.1418], ["N", "2i", 0.243, 0.0644, 0.1008], ["H", "2i", 0.1065, 0.7675, 0.5447], ["H", "2i", 0.1257, 0.5904, 0.7613], ["H", "2i", 0.1482, 0.0954, 0.3636], ["H", "2i", 0.163, 0.0583, 0.5443], ["H", "2i", 0.207, 0.3172, 0.9294], ["H", "2i", 0.3675, 0.7889, 0.23], ["H", "2i", 0.4791, 0.518, 0.4014], ["S", "2i", 0.3439, 0.8476, 0.8386]], "relaxed_in": "r²SCAN+rVV10", "starting_structure": "a measured one from the Crystallography Open Database"}, "values": {"sites": {"Co": {"Vzz_1e21_V_per_m2": 11.9, "asymmetry": 0.69, "Vzz_axis": "at 70° to its shortest bond (to N)", "isotope": "59Co", "quadrupole_coupling_size_MHz": 121, "highest_NQR_line_MHz": 24.6}, "C1": {"Vzz_1e21_V_per_m2": 3.12, "asymmetry": 0.04}, "C2": {"Vzz_1e21_V_per_m2": 3.02, "asymmetry": 0.82}, "C3": {"Vzz_1e21_V_per_m2": -0.71, "asymmetry": 0.9}, "C4": {"Vzz_1e21_V_per_m2": 3.33, "asymmetry": 0.28}, "C5": {"Vzz_1e21_V_per_m2": 5.13, "asymmetry": 0.2}, "C6": {"Vzz_1e21_V_per_m2": 3.22, "asymmetry": 0.86}, "C7": {"Vzz_1e21_V_per_m2": 3.45, "asymmetry": 0.06}, "C8": {"Vzz_1e21_V_per_m2": -3.17, "asymmetry": 0.06}, "O": {"Vzz_1e21_V_per_m2": -18.6, "asymmetry": 0.34, "isotope": "17O", "quadrupole_coupling_size_MHz": 11.5, "highest_NQR_line_MHz": 3.38}, "N1": {"Vzz_1e21_V_per_m2": -7.3, "asymmetry": 0.34, "isotope": "14N", "quadrupole_coupling_size_MHz": 3.61, "highest_NQR_line_MHz": 3.01}, "N2": {"Vzz_1e21_V_per_m2": -3.07, "asymmetry": 0.43, "isotope": "14N", "quadrupole_coupling_size_MHz": 1.52, "highest_NQR_line_MHz": 1.3}, "H1": {"Vzz_1e21_V_per_m2": 2.74, "asymmetry": 0.03, "isotope": "2H", "quadrupole_coupling_size_MHz": 0.189, "highest_NQR_line_MHz": 0.143}, "H2": {"Vzz_1e21_V_per_m2": 2.85, "asymmetry": 0.06, "isotope": "2H", "quadrupole_coupling_size_MHz": 0.197, "highest_NQR_line_MHz": 0.151}, "H3": {"Vzz_1e21_V_per_m2": 2.74, "asymmetry": 0.04, "isotope": "2H", "quadrupole_coupling_size_MHz": 0.189, "highest_NQR_line_MHz": 0.144}, "H4": {"Vzz_1e21_V_per_m2": 2.8, "asymmetry": 0.03, "isotope": "2H", "quadrupole_coupling_size_MHz": 0.194, "highest_NQR_line_MHz": 0.147}, "H5": {"Vzz_1e21_V_per_m2": 2.83, "asymmetry": 0.07, "isotope": "2H", "quadrupole_coupling_size_MHz": 0.196, "highest_NQR_line_MHz": 0.15}, "H6": {"Vzz_1e21_V_per_m2": 2.8, "asymmetry": 0.06, "isotope": "2H", "quadrupole_coupling_size_MHz": 0.193, "highest_NQR_line_MHz": 0.148}, "H7": {"Vzz_1e21_V_per_m2": 2.91, "asymmetry": 0.03, "isotope": "2H", "quadrupole_coupling_size_MHz": 0.201, "highest_NQR_line_MHz": 0.152}, "S": {"Vzz_1e21_V_per_m2": 20.8, "asymmetry": 0.23, "isotope": "33S", "quadrupole_coupling_size_MHz": 34.9, "highest_NQR_line_MHz": 17.6}}}, "ground_state": {"method": "r²SCAN+rVV10", "program": "dft", "energy_above_hull_meV_per_atom": 253, "magnetic_order": "antiferromagnetic"}, "notes_on_the_results": {"notes": ["By Löwdin's projections, Co's d orbitals hold 7.30 electrons, and dxy + dx²−y² − (dxz + dyz)/2 − dz² is +0.35, with z along the axis of Vzz. These counts move charge from anions to cations, so they compare only between sites with like neighbours, and to about 0.03 electron. A positive imbalance makes Vzz more positive, but uneven p orbitals, which aren't counted, often outweigh it.", "Where the asymmetry is near 1, Vzz's sign and axis say little.", "The remaining notes are on the crystal's structure and ground state.", "The crystal's relaxation moved far from the starting structure.", "Its volume ends 9% smaller than in the measured structure from which it began. The calculation leaves out thermal and zero-point expansion.", "An atom of Co has a shortest bond of 2.02 Å, against 2.22 in the starting structure."]}, "run_times": {"this_property": ["r²SCAN+rVV10 single point with electric field gradients (78 atoms, 60 k-points, spin-polarised): 4.0 min on 16 vCPUs (AMD EPYC).", "r²SCAN+rVV10 single point (78 atoms, 60 k-points, spin-polarised): 5.0 min on 16 vCPUs (AMD EPYC).", "Together these used 2.4 vCPU-hours."]}}